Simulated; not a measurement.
{"formula": "Sc2Ti4Ge3C3", "space_group": "C2/c", "property": "relaxed structure and formation energy", "method": {"name": "r²SCAN", "program": "dft", "known_error": "On alloys and other crystals with few anions or none in our tests, it missed measured formation enthalpies by 0.05 eV per atom and volumes by 1.5% on average. Its competing phases and elements may have used any of our builds. Put on one zero, their energies agreed within 0.13 meV per atom in nine of ten, but about one magnetic run in fifty ended in another state."}, "notes": ["A learned potential took the relaxation's first steps, and DFT finished it. No distortion of lower symmetry was looked for, except any that an order of spins or orbitals brings, so the crystal may be unstable against one.", "The hull is built from a list of measured and predicted phases of these elements, in the same method. Most of those were relaxed by a learned potential and then loosely by DFT, which in a few left the potential's cell as it was.", "In our tests the cohesive energies of 22 transition metals missed by 0.4 eV per atom on average, and a compound carries its elements' errors in proportion.", "The states at the Fermi level are averaged over about 0.1 eV.", "A label such as Ti1 counts that element's sites, in the structure's order.", "Our list of phases has no other structure of this formula, so none was compared."], "structure": {"cell": {"a": 9.499, "b": 5.48, "c": 13.51, "beta": 103.63}, "sites": [["Sc", "8f", 0.0472, 0.0812, 0.899], ["Ti", "8f", 0.1115, 0.4118, 0.0839], ["Ti", "8f", 0.2244, 0.4191, 0.4161], ["Ge", "4e", 0, 0.5302, 0.25], ["Ge", "8f", 0.1938, 0.11, 0.2511], ["C", "4c", 0.25, 0.25, 0], ["C", "8f", 0.0865, 0.2598, 0.4999]], "relaxed_in": "r²SCAN", "before_relaxation": {"source": "a calculated one from the Open Quantum Materials Database", "space_group": "C2/c", "cell": {"a": 9.499, "b": 5.485, "c": 13.61, "beta": 103.55}, "sites": [["Sc", "8f", 0.0476, 0.0814, 0.9001], ["Ti", "8f", 0.1115, 0.4123, 0.0836], ["Ti", "8f", 0.2243, 0.419, 0.4164], ["Ge", "4e", 0, 0.5323, 0.25], ["Ge", "8f", 0.1927, 0.1097, 0.251], ["C", "4c", 0.25, 0.25, 0], ["C", "8f", 0.086, 0.2583, 0.5]]}}, "values": {"formation_energy_eV_per_atom": -0.862, "energy_above_hull_meV_per_atom": 77, "cohesive_energy_eV_per_atom": 5.97, "band_gap_eV": 0.0, "states_at_fermi_level_per_eV_per_atom": 0.36, "unenhanced_sommerfeld_coefficient_mJ_per_K2_per_mol_of_atoms": 0.85, "density_g_per_cm3": 5.2, "volume_Å3_per_atom": 14.24, "magnetic_order": "none", "dimensions_of_bonding": 3, "is_polar": false, "nearest_neighbours_Å": {"Ti–C": 2.11, "Sc–C": 2.28, "Ti–Ge": 2.76}, "neighbours": {"Sc": "3 C (1 at 2.28 and 2 at 2.29 Å), 3 Ge (1 at 2.87 and 2 at 2.89 Å), 8 Ti at 3.03 to 3.20 Å and 1 Sc at 3.19 Å", "Ti1 and Ti2": "3 C at 2.11 to 2.12 Å, 3 Ge at 2.76 to 2.78 Å, 5 Ti at 2.88 to 3.19 Å and 4 Sc at 3.03 to 3.20 Å", "Ge1 and Ge2": "4 Ti at 2.76 to 2.78 Å, 2 Sc at 2.87 to 2.89 Å and 4 Ge at 2.94 to 2.95 Å", "C1 and C2": "4 Ti at 2.11 to 2.12 Å and 2 Sc at 2.28 to 2.29 Å [CTi₄Sc₂ octahedron, angles 85 to 98°]"}, "lowest_mixture_of_other_formulas": [{"formula": "Ti4GeC3", "space_group": "P6_3/mmc", "share_of_atoms": 0.667, "formation_energy_eV_per_atom": -0.961, "structure_is_from": "OQMD"}, {"formula": "ScGe", "space_group": "Cmcm", "share_of_atoms": 0.333, "formation_energy_eV_per_atom": -0.895, "structure_is_from": "the Materials Project"}], "energy_above_that_mixture_meV_per_atom": 77}, "notes_on_the_results": {"notes": ["Through its 3 C, Sc shares edges with 1 Sc and 2 Ti, and corners with 1 Sc (Sc–C–Sc 180°) and 8 Ti. Through its 3 C, each Ti shares edges with 1 Sc and 2 Ti, and corners with 4 Sc and 5 Ti (Ti–C–Ti 95 to 180°). That count leaves out Ge.", "The formation energy is relative to hcp Sc (ferromagnetic in r²SCAN, unlike the real metal; the moments lower that metal by about 40 meV per Sc atom), ω-Ti (lower in r²SCAN than its usual form), diamond Ge and graphite.", "No lower state came from starting with parallel spins."]}, "run_times": {"relaxation_and_ground_state": ["The learned potential PET-MAD, first guess at the structure, which DFT may not use (24 atoms): 8 s on 4 vCPUs (AMD EPYC).", "r²SCAN single point (24 atoms, 30 k-points, spin-polarised): 46 s on 4 vCPUs (Intel Xeon).", "r²SCAN single point, 4 runs (24 atoms): from 6 s (120 k-points, light settings) to 33 s (288 k-points) on 16 vCPUs, summing to 71 s.", "r²SCAN relaxation (24 atoms, 120 k-points, 5 steps): 11 s on 16 vCPUs (AMD EPYC).", "r²SCAN single point with band energies (24 atoms, 147 k-points, bands at 215 k-points): 24 s on 16 vCPUs (AMD EPYC).", "Together these used 32 vCPU-minutes."]}}